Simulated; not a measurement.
{"material": "amorphous Zr₀.₈Si₀.₂O₂ on Si", "family": "amorphous insulators on silicon, germanium and other cubic channels", "design": {"channel": "Si", "host": "Zr", "guest": "Si", "share": 0.2, "nitrogen": 0}, "what": "one cell of amorphous Zr₀.₈Si₀.₂O₂", "formula": "Zr28O70Si7", "method": "Quenched from the melt with the learned potential PET-MAD, which also gave the vibrations, and relaxed with its cell in r²SCAN (our DFT code). The gap with vibrations is from one snapshot, so its difference from the gap at rest is noisy. A gap is at Γ. It passes over one filled level for every 20 anions, and up to as many empty ones that are spread over fewer than ten atoms. The optical permittivity is from r²SCAN in VASP.", "check_against_measurements": {"summary": "This method failed its check, against internal photoemission from one group on 12 channels and photoemission from seven groups on silicon. Between channels, a change in the insulator's conduction edge over the channel's valence edge was 0.68 eV off (root mean square), where 0.5 was allowed and predicting no change gives 0.70. A change of insulator was 0.69 eV off for electrons, against 0.64, and 0.87 for holes, against 0.92. Without silica, both were about twice as far off as predicting no change. Against internal photoemission, the conduction edges of insulators other than silica lay 0.5 eV too low on silicon, on average, and 0.5 eV too high on germanium. Barriers for holes were 0.7 eV too high on average, and Al₂O₃'s and HfO₂'s on silicon 0.9 to 2.3 eV too high. Nine of the alloy channels weren't compared, SiGe among them. The channel's gap, which the barrier for electrons subtracts, is unchecked, as are the density, the permittivity and the bonds.", "properties": {}}, "caveats": ["By our own rule, a cell is partly crystallised if its cations' strongest Bragg peak is over half a perfect crystal's. Glassy ones have 0.15 to 0.4 of it, and some lie between.", "The hybrid's gaps of these glasses can miss those of real films by about 2 eV either way. Silica's is 9.9 eV against a measured 8.9 (Afanas'ev and Stesmans, 2000)."], "quench_ps": 14.4, "partly_crystallised": false, "density_g_cm3": 4.643, "optical_permittivity_zz": 4.001, "gap_ev": {"r2scan": 4.625, "hse06": 5.727, "dielectric_dependent_pbe0": 6.497, "dielectric_dependent_pbe0_with_vibrations": 6.178}, "cations": {"Si": {"anions_around": 4.0, "median_bond_angstrom": 1.632}, "Zr": {"anions_around": 6.357, "median_bond_angstrom": 2.125}}, "largest_force_left_ev_angstrom": 0.031, "structure_from_learned_potential": {"lattice_angstrom": [[11.109, 0.0, 0.0], [0.0, 11.109, 0.0], [0.0, 0.0, 11.109]], "sites_fractional": [["O", 0.3558, 0.3725, 0.6741], ["O", 0.5392, 0.5408, 0.7994], ["O", 0.8071, 0.3903, 0.3818], ["O", 0.2542, 0.1627, 0.6506], ["O", 0.3714, 0.4299, 0.9507], ["O", 0.8787, 0.4383, 0.7219], ["Zr", 0.138, 0.9337, 0.1459], ["Zr", 0.6469, 0.9676, 0.0573], ["Zr", 0.324, 0.8927, 0.3789], ["Zr", 0.2429, 0.2893, 0.8142], ["Zr", 0.5986, 0.9762, 0.6497], ["Si", 0.6775, 0.7419, 0.8378], ["Zr", 0.5654, 0.2296, 0.7998], ["O", 0.3904, 0.6349, 0.6236], ["O", 0.2564, 0.5125, 0.4244], ["O", 0.2373, 0.5068, 0.1497], ["Zr", 0.3412, 0.5918, 0.2704], ["O", 0.2114, 0.1082, 0.0875], ["O", 0.8408, 0.5893, 0.5419], ["Zr", 0.6348, 0.4362, 0.3103], ["O", 0.6143, 0.7958, 0.537], ["O", 0.9924, 0.0442, 0.1361], ["Zr", 0.7511, 0.2483, 0.0462], ["Si", 0.281, 0.4006, 0.0643], ["O", 0.7788, 0.696, 0.7435], ["O", 0.6352, 0.3474, 0.9351], ["O", 0.8814, 0.2671, 0.1687], ["O", 0.8977, 0.2864, 0.9371], ["O", 0.2006, 0.0031, 0.3008], ["O", 0.5703, 0.8141, 0.1253], ["Zr", 0.3718, 0.7696, 0.7253], ["Zr", 0.8724, 0.0629, 0.5479], ["O", 0.4922, 0.1422, 0.6444], ["Zr", 0.9697, 0.5953, 0.696], ["O", 0.3465, 0.2912, 0.1386], ["O", 0.2008, 0.8379, 0.4984], ["O", 0.0501, 0.4238, 0.4375], ["O", 0.3257, 0.7179, 0.8902], ["Zr", 0.4905, 0.4854, 0.6398], ["O", 0.4192, 0.0852, 0.2302], ["O", 0.6642, 0.6556, 0.9573], ["O", 0.3707, 0.0593, 0.4593], ["O", 0.1018, 0.5962, 0.5745], ["Zr", 0.541, 0.5069, 0.9758], ["O", 0.0852, 0.7358, 0.0897], ["O", 0.6915, 0.0363, 0.2317], ["O", 0.6696, 0.0683, 0.5068], ["Si", 0.5585, 0.773, 0.401], ["O", 0.8841, 0.641, 0.1954], ["O", 0.5213, 0.9093, 0.3616], ["Si", 0.1003, 0.8615, 0.6039], ["O", 0.0089, 0.8434, 0.2649], ["O", 0.1163, 0.3567, 0.696], ["Zr", 0.7998, 0.7659, 0.5542], ["O", 0.8993, 0.1146, 0.371], ["O", 0.4649, 0.4805, 0.2953], ["O", 0.5561, 0.7982, 0.7717], ["O", 0.7211, 0.8664, 0.9068], ["O", 0.8809, 0.1174, 0.7333], ["O", 0.0911, 0.6366, 0.3194], ["Zr", 0.9614, 0.2753, 0.7598], ["O", 0.5854, 0.1505, 0.0425], ["O", 0.9781, 0.7768, 0.6215], ["O", 0.4224, 0.7183, 0.3972], ["O", 0.4005, 0.9434, 0.6525], ["O", 0.6368, 0.342, 0.678], ["Zr", 0.1282, 0.7712, 0.9039], ["Zr", 0.2168, 0.3327, 0.5248], ["Zr", 0.8678, 0.9664, 0.2606], ["Zr", 0.0426, 0.2133, 0.0536], ["O", 0.1682, 0.3467, 0.9856], ["O", 0.7992, 0.0761, 0.9931], ["Si", 0.1162, 0.5538, 0.4374], ["Zr", 0.3961, 0.7942, 0.0518], ["O", 0.4449, 0.6212, 0.0952], ["Zr", 0.3974, 0.1238, 0.0483], ["O", 0.656, 0.6921, 0.3272], ["Zr", 0.5662, 0.1004, 0.3459], ["O", 0.1252, 0.2097, 0.43], ["O", 0.3442, 0.2853, 0.4117], ["O", 0.0947, 0.1845, 0.8601], ["Si", 0.0116, 0.7045, 0.2136], ["O", 0.301, 0.8004, 0.2133], ["O", 0.6488, 0.0728, 0.7963], ["Zr", 0.9622, 0.2846, 0.3461], ["O", 0.9978, 0.8936, 0.8889], ["O", 0.0359, 0.991, 0.5866], ["O", 0.6118, 0.263, 0.2879], ["O", 0.4658, 0.9592, 0.9937], ["O", 0.8911, 0.2577, 0.562], ["O", 0.054, 0.6203, 0.8467], ["Zr", 0.7123, 0.6895, 0.1475], ["O", 0.6665, 0.4989, 0.1377], ["O", 0.3943, 0.1957, 0.8735], ["O", 0.1833, 0.8294, 0.7254], ["Zr", 0.8521, 0.9794, 0.8447], ["Zr", 0.2547, 0.1868, 0.2898], ["Si", 0.3645, 0.0831, 0.6043], ["O", 0.7816, 0.9246, 0.6652], ["O", 0.1032, 0.2779, 0.216], ["O", 0.7937, 0.8559, 0.1335], ["O", 0.6124, 0.4813, 0.496], ["O", 0.2374, 0.8912, 0.002], ["O", 0.8396, 0.8953, 0.4324], ["Zr", 0.7768, 0.412, 0.5634]]}, "structure_after_r2scan": {"lattice_angstrom": [[11.082, 0.056, 0.171], [0.056, 11.559, 0.072], [0.171, 0.072, 10.812]], "sites_fractional": [["O", 0.3418, 0.3686, 0.6737], ["O", 0.549, 0.5304, 0.8035], ["O", 0.8017, 0.3895, 0.3797], ["O", 0.2536, 0.1249, 0.6937], ["O", 0.3935, 0.4314, 0.9821], ["O", 0.8777, 0.4375, 0.7217], ["Zr", 0.1476, 0.9399, 0.1331], ["Zr", 0.645, 0.9664, 0.0505], ["Zr", 0.3265, 0.9058, 0.3705], ["Zr", 0.2352, 0.2624, 0.8088], ["Zr", 0.6018, 0.9787, 0.647], ["Si", 0.6767, 0.7447, 0.8424], ["Zr", 0.5739, 0.2194, 0.8171], ["O", 0.4016, 0.6221, 0.6218], ["O", 0.2502, 0.5262, 0.4239], ["O", 0.2394, 0.4951, 0.1644], ["Zr", 0.3454, 0.5989, 0.2627], ["O", 0.2165, 0.1024, 0.0678], ["O", 0.8265, 0.5901, 0.539], ["Zr", 0.6314, 0.4294, 0.3094], ["O", 0.6078, 0.8052, 0.5488], ["O", 0.998, 0.0465, 0.1256], ["Zr", 0.7471, 0.235, 0.0611], ["Si", 0.285, 0.3917, 0.0768], ["O", 0.7755, 0.7028, 0.7379], ["O", 0.6421, 0.3451, 0.9534], ["O", 0.8843, 0.2612, 0.1763], ["O", 0.8881, 0.2808, 0.9413], ["O", 0.2, 0.0106, 0.2954], ["O", 0.5693, 0.8169, 0.1204], ["Zr", 0.3754, 0.7605, 0.7127], ["Zr", 0.8777, 0.0572, 0.5441], ["O", 0.4893, 0.1315, 0.6527], ["Zr", 0.9481, 0.5992, 0.7006], ["O", 0.3408, 0.2805, 0.154], ["O", 0.2005, 0.833, 0.4803], ["O", 0.0469, 0.4328, 0.4131], ["O", 0.3195, 0.7119, 0.8799], ["Zr", 0.487, 0.4718, 0.6499], ["O", 0.4245, 0.0884, 0.2405], ["O", 0.673, 0.6566, 0.9613], ["O", 0.3483, 0.0664, 0.4675], ["O", 0.0872, 0.5739, 0.5799], ["Zr", 0.5538, 0.5051, 0.985], ["O", 0.1017, 0.7301, 0.0862], ["O", 0.6965, 0.0515, 0.2199], ["O", 0.6742, 0.0744, 0.503], ["Si", 0.5589, 0.7902, 0.4064], ["O", 0.8874, 0.657, 0.1893], ["O", 0.5254, 0.9249, 0.3712], ["Si", 0.0981, 0.8508, 0.5907], ["O", 0.0116, 0.8514, 0.2494], ["O", 0.1119, 0.3376, 0.6921], ["Zr", 0.7959, 0.7657, 0.5393], ["O", 0.9104, 0.1117, 0.368], ["O", 0.464, 0.4878, 0.2968], ["O", 0.5457, 0.7891, 0.7929], ["O", 0.7234, 0.8654, 0.9042], ["O", 0.8852, 0.1146, 0.7283], ["O", 0.0831, 0.6524, 0.3249], ["Zr", 0.9521, 0.2728, 0.7585], ["O", 0.5857, 0.1456, 0.0228], ["O", 0.9772, 0.7669, 0.5992], ["O", 0.4272, 0.7344, 0.3877], ["O", 0.408, 0.9333, 0.6446], ["O", 0.6353, 0.3323, 0.6868], ["Zr", 0.127, 0.7653, 0.8966], ["Zr", 0.2136, 0.3618, 0.5224], ["Zr", 0.8725, 0.9726, 0.2508], ["Zr", 0.0413, 0.2124, 0.0565], ["O", 0.181, 0.3382, 0.9876], ["O", 0.8015, 0.07, 0.991], ["Si", 0.1059, 0.5582, 0.4325], ["Zr", 0.397, 0.7993, 0.0349], ["O", 0.4411, 0.6337, 0.0954], ["Zr", 0.3964, 0.1268, 0.0538], ["O", 0.6714, 0.7201, 0.3424], ["Zr", 0.5752, 0.1083, 0.3421], ["O", 0.1249, 0.2263, 0.4515], ["O", 0.3446, 0.2939, 0.4204], ["O", 0.0797, 0.1826, 0.8658], ["Si", 0.0155, 0.7148, 0.2086], ["O", 0.3035, 0.822, 0.2015], ["O", 0.6523, 0.0639, 0.7974], ["Zr", 0.961, 0.2839, 0.3543], ["O", 0.9985, 0.8884, 0.8861], ["O", 0.0358, 0.9778, 0.5829], ["O", 0.6191, 0.265, 0.2603], ["O", 0.4611, 0.9661, 0.9991], ["O", 0.8861, 0.2613, 0.5585], ["O", 0.034, 0.628, 0.8492], ["Zr", 0.7149, 0.7001, 0.1517], ["O", 0.6683, 0.519, 0.1519], ["O", 0.4007, 0.211, 0.8823], ["O", 0.1823, 0.8144, 0.7103], ["Zr", 0.8571, 0.9775, 0.841], ["Zr", 0.2548, 0.1866, 0.312], ["Si", 0.3628, 0.0704, 0.6166], ["O", 0.7849, 0.9236, 0.6589], ["O", 0.1058, 0.261, 0.2237], ["O", 0.789, 0.8642, 0.1361], ["O", 0.6059, 0.4685, 0.499], ["O", 0.2385, 0.8892, 0.9807], ["O", 0.8395, 0.9009, 0.4245], ["Zr", 0.7736, 0.4127, 0.5655]]}, "run_times": ["r²SCAN and HSE06 on the channel's crystal in our DFT code (8 atoms): 26 s on 16 vCPUs (Intel Xeon).", "melt, quench and vibrations of the glass with PET-MAD, 6 runs (105 atoms): 1,976 to 2,163 s each on 4 vCPUs (AMD EPYC).", "r²SCAN relaxation of the glass in our DFT code, 6 runs (105 atoms): 172 to 545 s each on 16 vCPUs (AMD EPYC, Intel Xeon).", "levels of the glass in our DFT code, once with HSE06 and twice with dielectric-dependent PBE0, 6 runs (105 atoms): 219 to 463 s each on 16 vCPUs (AMD EPYC, Intel Xeon).", "melt and quench of the insulator on the channel with PET-MAD, 10 runs (224 atoms): 562 to 1,239 s each on 16 vCPUs (AMD EPYC, Intel Xeon).", "r²SCAN relaxation of the stack in our DFT code, 10 runs (224 atoms): 140 to 403 s each on 16 vCPUs (AMD EPYC, Intel Xeon)."]}